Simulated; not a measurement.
{"formula": "Ca2IrZnN", "space_group": "P4/mmm", "property": "electric field gradients and quadrupole couplings", "method": {"name": "r²SCAN", "program": "dft", "known_error": "These runs use's own PAW data, which differ from the ground state's."}, "notes": ["The gradients are for atoms at rest. Vzz is the tensor's principal value of largest size. A coupling is the size of eQVzz/h, for the isotope's tabulated quadrupole moment Q (Stone, IAEA, INDC(NDS)-0833, 2021).", "Spin–orbit coupling is left out, which can move the gradients at and beside Ir. In our tests it moved some heavy elements' by next to nothing, and Bi's in Bi₂Se₃ by over half."], "caution": "Some of these results are doubtful; see the notes after them.", "values": {"sites": {"Ca": {"Vzz_1e21_V_per_m2": -3.69, "asymmetry": 0.86, "isotope": "43Ca", "quadrupole_coupling_size_MHz": 3.64, "highest_NQR_line_MHz": 0.719}, "Ir": {"Vzz_1e21_V_per_m2": -44.5, "asymmetry": 0.0, "Vzz_axis": "along c (towards a neighbouring N)", "isotope": "191Ir", "quadrupole_coupling_size_MHz": 877, "highest_NQR_line_MHz": 439}, "Zn": {"Vzz_1e21_V_per_m2": -4.65, "asymmetry": 0.0, "isotope": "67Zn", "quadrupole_coupling_size_MHz": 13.7, "highest_NQR_line_MHz": 4.11}, "N": {"Vzz_1e21_V_per_m2": -3.14, "asymmetry": 0.0, "isotope": "14N", "quadrupole_coupling_size_MHz": 1.55, "highest_NQR_line_MHz": 1.17}}}, "structure": {"cell": {"a": 4.998, "c": 3.776}, "sites": [["Ca", "2e", 0, 0.5, 0.5], ["Ir", "1a", 0, 0, 0], ["Zn", "1c", 0.5, 0.5, 0], ["N", "1b", 0, 0, 0.5]], "relaxed_in": "r²SCAN", "starting_structure": "a calculated one from the Alexandria database"}, "ground_state": {"method": "r²SCAN", "program": "dft", "energy_above_hull_meV_per_atom": 100, "magnetic_order": "none"}, "notes_on_the_results": {"notes": ["By Löwdin's projections in the DFT code, Ir's d orbitals hold 7.80 electrons, and dxy + dx²−y² − (dxz + dyz)/2 − dz² is +0.88, with z along the axis of Vzz. These counts move charge from anions to cations, so they compare only between sites with like neighbours, and to about 0.03 electron. A positive imbalance makes Vzz more positive, but uneven p orbitals, which aren't counted, often outweigh it.", "The gradient at Ir is less sure than the known error says.", "At Ca, Zn and N, a coarser mesh of k-points may change the gradient by up to a quarter, or by 0.04 × 10²¹ V/m² where it is small.", "Where the asymmetry is near 1, Vzz's sign and axis say little."]}, "run_times": {"this_property": ["r²SCAN single point with electric field gradients (5 atoms, 4,312 k-points): 28 s on 4 vCPUs (Intel Xeon).", "r²SCAN single point with electric field gradients on a coarser k-mesh as a check (5 atoms, 1,944 k-points): 25 s on 4 vCPUs (Intel Xeon).", "r²SCAN single point (5 atoms, 882 k-points): 11 s on 4 vCPUs (AMD EPYC).", "Together these used 4.3 vCPU-minutes."]}}